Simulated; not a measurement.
{"series": "Si on Se's site in different crystals", "what_changes": "the host, in order of its band gap", "about": "These values are gathered from the members' own records, and the series may have further members that aren't given here. A pair of members is compared in the methods that have both. The methods disagree on it if two put it in opposite orders, each by more than any stated margin, and it's otherwise too close to tell if one is within that margin. Signs are counted likewise. A percentage is null where the mean size is within the margin. Agreement between methods doesn't show that they're right.", "quantities": [{"quantity": "formation energy from the elements at 0 K, with the Fermi level in mid-gap, in eV", "methods_and_checks": ["The guest comes from its element at 0 K, and any atom that it replaces returns to its own, so no compound limits their chemical potentials. The Fermi level is in the middle of HSE06's gap, and each method has its own lowest charge there. The elements have r²SCAN's structures and magnetic orders in each method, but for weak moments and moves worth under 0.05 eV, and any change that r²SCAN found in a larger supercell is added in each. Unless it's noted otherwise, the r²SCAN and rev-vdW-DF2 values are VASP's, shifted by our DFT code's difference from it on single points in r²SCAN. The HSE06 value comes from the same code and supercells as its levels, with no dispersion forces. The rev-vdW-DF2 value comes from single points in VASP on r²SCAN's structures and spins, at each charge within 0.5 eV of the lowest in r²SCAN. HSE06's and rev-vdW-DF2's formation energies haven't been checked against measurements."], "members": [{"member": "PbSe (Fm-3m)", "r²SCAN+rVV10": 3.17, "rev-vdW-DF2": 2.84}, {"member": "As2Se3 (C2/m)", "r²SCAN+rVV10": 1.31, "HSE06": 1.25, "rev-vdW-DF2": 1.42}, {"member": "InSe (R3m)", "note": "The charge in mid-gap is −1 in r²SCAN+rVV10, 0 in HSE06, −1 in rev-vdW-DF2.", "r²SCAN+rVV10": 3.37, "HSE06": 3.43, "rev-vdW-DF2": 3.01}, {"member": "MoSe2 (P6_3/mmc)", "r²SCAN+rVV10": 2.72, "HSE06": 2.57, "rev-vdW-DF2": 2.56}, {"member": "GeSe (Pnma)", "r²SCAN+rVV10": 2.24, "HSE06": 2.34, "rev-vdW-DF2": 2.23}, {"member": "CdSe (P6_3mc)", "note": "The charge in mid-gap is 0 in r²SCAN+rVV10, +2 in HSE06, 0 in rev-vdW-DF2.", "r²SCAN+rVV10": 4.22, "HSE06": 4.33, "rev-vdW-DF2": 3.77}, {"member": "Ge4Se3S (P-1)", "r²SCAN+rVV10": 2.22, "HSE06": 2.36, "rev-vdW-DF2": 2.25}, {"member": "Sb2Se3 (Pnma)", "note": "The charge in mid-gap is 0 in r²SCAN+rVV10, +2 in HSE06, +2 in rev-vdW-DF2.", "r²SCAN+rVV10": 1.97, "HSE06": 1.8, "rev-vdW-DF2": 1.78}, {"member": "WSe2 (P6_3/mmc)", "r²SCAN+rVV10": 2.83, "HSE06": 2.77, "rev-vdW-DF2": 2.72}, {"member": "Ge4SeS3 (P-1)", "r²SCAN+rVV10": 2.24, "HSE06": 2.31, "rev-vdW-DF2": 2.25}, {"member": "As2Se3 (P2_1/c)", "r²SCAN+rVV10": 2.01, "HSE06": 1.91, "rev-vdW-DF2": 1.76}, {"member": "GeSe2 (I-42d)", "r²SCAN+rVV10": 2.33, "HSE06": 2.34, "rev-vdW-DF2": 1.73}, {"member": "GeAsSe (Pnna)", "r²SCAN+rVV10": 2.39, "HSE06": 2.28, "rev-vdW-DF2": 1.97}, {"member": "ZnSe (F-43m)", "note": "The charge in mid-gap is −1 in r²SCAN, 0 in HSE06.", "r²SCAN": 4.28, "HSE06": 4.55}, {"member": "MgZn7Se8 (F-43m)", "r²SCAN": 4.33, "HSE06": 4.61}, {"member": "MgZn3Se4 (P-43m)", "r²SCAN": 4.51, "HSE06": 4.63, "rev-vdW-DF2": 4.14}, {"member": "Zn4SeS3 (P-43m)", "r²SCAN": 4.52, "HSE06": 4.76, "rev-vdW-DF2": 4.13}, {"member": "MgZnSe2 (P-4m2)", "note": "It was also given starting structures that our other runs suggested, which other members may have lacked.", "r²SCAN+rVV10": 4.69, "HSE06": 4.84, "rev-vdW-DF2": 4.36}], "agreement": {"margin": 0.1, "all methods": {"on_each_member's_sign": {"agree": 18, "disagree": 0}, "on_each_pair's_order": {"agree": 105, "disagree": 4, "too_close_to_tell": 14}}, "rev-vdW-DF2 against HSE06": {"on_each_member's_sign": {"agree": 15, "disagree": 0}, "on_each_pair's_order": {"agree": 90, "disagree": 0, "too_close_to_tell": 15}, "mean_difference": -0.256, "mean_absolute_difference_as_percent_of_the_mean_size": 9.5, "mean_absolute_difference_in_changes_between_members_as_percent_of_their_mean_size": 22.8}, "r²SCAN+rVV10 against HSE06": {"on_each_member's_sign": {"agree": 13, "disagree": 0}, "on_each_pair's_order": {"agree": 67, "disagree": 0, "too_close_to_tell": 11}, "mean_difference": 0.000769, "mean_absolute_difference_as_percent_of_the_mean_size": 3.7, "mean_absolute_difference_in_changes_between_members_as_percent_of_their_mean_size": 12.4}, "r²SCAN against HSE06": {"on_each_member's_sign": {"agree": 4, "disagree": 0}, "on_each_pair's_order": {"agree": 2, "disagree": 0, "too_close_to_tell": 4}, "mean_difference": -0.228, "mean_absolute_difference_as_percent_of_the_mean_size": 4.9, "mean_absolute_difference_in_changes_between_members_as_percent_of_their_mean_size": 78.5}}}, {"quantity": "the donor level, at which it stops being positive, in eV below the conduction-band bottom", "methods_and_checks": ["Each member is one guest atom in a supercell at one k-point, corrected for the cell's size, and usually by a larger cell in r²SCAN, which in narrow gaps has four. With VASP its structures were searched for in PBEsol and relaxed in r²SCAN, with rVV10 where that is named. The hybrids HSE06 and DD-RSH-CAM, in our DFT code, start mainly from those and from each other's, and r²SCAN's levels are set against HSE06's band edges, so the three aren't independent. Spin–orbit coupling is left out. Where an element has several sites, members may be on different ones. A value that isn't settled is left out, and the members' own records have further doubts. On 104 measured levels r²SCAN was 14% of the gap off on average, which passed our mark. It missed on 3d metals on a site and in Ge. On 105 measured levels HSE06 was 13% of the gap off on average, which passed our mark. It missed on 3d metals on a site, on interstitials and in Ge. On 98 measured levels DD-RSH-CAM was 16% of the gap off on average, which passed our mark. It missed on 3d metals on a site, on interstitials, in Ge, on single acceptors, on interstitial hydrogen and on 3d metals. The tests of the method as it's run here weren't blind: the calculation, and our rules for which values count, were refined after results on those cases had been seen, though nothing was fitted to them. In earlier blind tests against measurement, all three passed our mark on hydrogen and missed it on single donors, and r²SCAN passed it on 3d metals and missed it on single acceptors. A level in the gap is never negative, so the tally of signs says nothing here."], "members": [{"member": "Bi2Se3 (R-3m)", "note": "It is (+4/0) in each method.", "r²SCAN+rVV10": 0.33, "HSE06": 0.23, "DD-RSH-CAM": 0.23}, {"member": "As2Se3 (C2/m)", "note": "None is counted, though there may be one, in each method."}, {"member": "InSe (R3m)", "note": "None is counted, though there may be one, in each method."}, {"member": "MoSe2 (P6_3/mmc)", "note": "None was found in r²SCAN+rVV10. None is counted, though there may be one, in HSE06 and DD-RSH-CAM."}, {"member": "GeSe (Pnma)", "note": "It is (+2/0) in each method.", "r²SCAN+rVV10": 1.15, "HSE06": 1.07, "DD-RSH-CAM": 1.0}, {"member": "CdSe (P6_3mc)", "note": "It is (+2/0) in each method.", "r²SCAN+rVV10": 0.98, "HSE06": 0.77, "DD-RSH-CAM": 1.01}, {"member": "Ge4Se3S (P-1)", "note": "It is (+2/0) in each method.", "r²SCAN+rVV10": 1.24, "HSE06": 1.14, "DD-RSH-CAM": 1.1}, {"member": "Sb2Se3 (Pnma)", "note": "It is (+2/0) in each method.", "r²SCAN+rVV10": 0.72, "HSE06": 0.68, "DD-RSH-CAM": 0.66}, {"member": "WSe2 (P6_3/mmc)", "note": "None was found in each method."}, {"member": "Ge4SeS3 (P-1)", "r²SCAN+rVV10": 1.3, "HSE06": 1.24, "DD-RSH-CAM": 1.19}, {"member": "As2Se3 (P2_1/c)", "note": "It is (+2/0) in DD-RSH-CAM.", "r²SCAN+rVV10": 1.22, "HSE06": 1.21, "DD-RSH-CAM": 1.27}, {"member": "GeSe2 (I-42d)", "note": "It is (+2/0) in HSE06 and DD-RSH-CAM.", "r²SCAN+rVV10": 1.81, "HSE06": 1.86, "DD-RSH-CAM": 2.06}, {"member": "GeAsSe (Pnna)", "note": "It is (+2/0) in each method.", "r²SCAN+rVV10": 1.76, "HSE06": 1.72, "DD-RSH-CAM": 1.83}, {"member": "ZnSe (F-43m)", "note": "It is (+2/0) in HSE06 and DD-RSH-CAM.", "r²SCAN": 1.93, "HSE06": 1.87, "DD-RSH-CAM": 2.23}, {"member": "MgZn7Se8 (F-43m)", "note": "It is (+2/0) in each method.", "r²SCAN": 1.88, "HSE06": 1.71, "DD-RSH-CAM": 2.09}, {"member": "MgZn3Se4 (P-43m)", "note": "It is (+2/0) in HSE06.", "r²SCAN": 1.86, "HSE06": 1.78, "DD-RSH-CAM": 2.08}, {"member": "Zn4SeS3 (P-43m)", "r²SCAN": 2.18, "HSE06": 2.1, "DD-RSH-CAM": 2.35}, {"member": "MgZnSe2 (P-4m2)", "note": "It is (+2/0) in each method. It was also given starting structures that our other runs suggested, which other members may have lacked.", "r²SCAN+rVV10": 2.02, "HSE06": 1.84, "DD-RSH-CAM": 2.24}], "agreement": {"margin": 0.05, "all methods": {"on_each_member's_sign": {"agree": 14, "disagree": 0}, "on_each_pair's_order": {"agree": 79, "disagree": 1, "too_close_to_tell": 11}}, "DD-RSH-CAM against HSE06": {"on_each_member's_sign": {"agree": 14, "disagree": 0}, "on_each_pair's_order": {"agree": 82, "disagree": 0, "too_close_to_tell": 9}, "mean_difference": 0.151, "mean_absolute_difference_as_percent_of_the_mean_size": 12.9, "mean_absolute_difference_in_changes_between_members_as_percent_of_their_mean_size": 32.1}, "r²SCAN+rVV10 against HSE06": {"on_each_member's_sign": {"agree": 10, "disagree": 0}, "on_each_pair's_order": {"agree": 41, "disagree": 0, "too_close_to_tell": 4}, "mean_difference": 0.077, "mean_absolute_difference_as_percent_of_the_mean_size": 7.4, "mean_absolute_difference_in_changes_between_members_as_percent_of_their_mean_size": 14.3}, "r²SCAN against HSE06": {"on_each_member's_sign": {"agree": 4, "disagree": 0}, "on_each_pair's_order": {"agree": 4, "disagree": 0, "too_close_to_tell": 2}, "mean_difference": 0.0975, "mean_absolute_difference_as_percent_of_the_mean_size": 5.2, "mean_absolute_difference_in_changes_between_members_as_percent_of_their_mean_size": 26.2}}}, {"quantity": "the acceptor level, at which it turns negative, in eV above the valence-band top", "methods_and_checks": ["Each member is one guest atom in a supercell at one k-point, corrected for the cell's size, and usually by a larger cell in r²SCAN, which in narrow gaps has four. With VASP its structures were searched for in PBEsol and relaxed in r²SCAN, with rVV10 where that is named. The hybrids HSE06 and DD-RSH-CAM, in our DFT code, start mainly from those and from each other's, and r²SCAN's levels are set against HSE06's band edges, so the three aren't independent. Spin–orbit coupling is left out. Where an element has several sites, members may be on different ones. A value that isn't settled is left out, and the members' own records have further doubts. On 104 measured levels r²SCAN was 14% of the gap off on average, which passed our mark. It missed on 3d metals on a site and in Ge. On 105 measured levels HSE06 was 13% of the gap off on average, which passed our mark. It missed on 3d metals on a site, on interstitials and in Ge. On 98 measured levels DD-RSH-CAM was 16% of the gap off on average, which passed our mark. It missed on 3d metals on a site, on interstitials, in Ge, on single acceptors, on interstitial hydrogen and on 3d metals. The tests of the method as it's run here weren't blind: the calculation, and our rules for which values count, were refined after results on those cases had been seen, though nothing was fitted to them. In earlier blind tests against measurement, all three passed our mark on hydrogen and missed it on single donors, and r²SCAN passed it on 3d metals and missed it on single acceptors. A level in the gap is never negative, so the tally of signs says nothing here."], "members": [{"member": "Bi2Se3 (R-3m)", "note": "It is (0/−2) in r²SCAN+rVV10. None is counted, though there may be one, in HSE06 and DD-RSH-CAM.", "r²SCAN+rVV10": 0.76}, {"member": "As2Se3 (C2/m)", "note": "It is (0/−2) in each method.", "r²SCAN+rVV10": 0.4, "HSE06": 0.5, "DD-RSH-CAM": 0.42}, {"member": "InSe (R3m)", "note": "A spread carrier makes it less sure in HSE06. It isn't settled in r²SCAN+rVV10.", "HSE06": 0.58, "DD-RSH-CAM": 0.7}, {"member": "MoSe2 (P6_3/mmc)", "r²SCAN+rVV10": 0.55, "HSE06": 0.57, "DD-RSH-CAM": 0.59}, {"member": "GeSe (Pnma)", "note": "It is (0/−2) in each method.", "r²SCAN+rVV10": 0.47, "HSE06": 0.57, "DD-RSH-CAM": 0.57}, {"member": "CdSe (P6_3mc)", "r²SCAN+rVV10": 1.08, "HSE06": 1.15, "DD-RSH-CAM": 1.48}, {"member": "Ge4Se3S (P-1)", "note": "It is (0/−2) in r²SCAN+rVV10.", "r²SCAN+rVV10": 0.52, "HSE06": 0.58, "DD-RSH-CAM": 0.59}, {"member": "Sb2Se3 (Pnma)", "note": "It is (0/−2) in each method.", "r²SCAN+rVV10": 0.98, "HSE06": 1.03, "DD-RSH-CAM": 1.0}, {"member": "WSe2 (P6_3/mmc)", "r²SCAN+rVV10": 0.5, "HSE06": 0.49, "DD-RSH-CAM": 0.53}, {"member": "Ge4SeS3 (P-1)", "note": "It is (0/−2) in r²SCAN+rVV10.", "r²SCAN+rVV10": 0.62, "HSE06": 0.66, "DD-RSH-CAM": 0.68}, {"member": "As2Se3 (P2_1/c)", "r²SCAN+rVV10": 1.11, "HSE06": 1.22, "DD-RSH-CAM": 1.29}, {"member": "GeSe2 (I-42d)", "note": "It is (0/−2) in HSE06 and DD-RSH-CAM.", "r²SCAN+rVV10": 1.43, "HSE06": 1.54, "DD-RSH-CAM": 1.78}, {"member": "GeAsSe (Pnna)", "note": "It is (0/−2) in HSE06 and DD-RSH-CAM.", "r²SCAN+rVV10": 1.59, "HSE06": 1.79, "DD-RSH-CAM": 1.84}, {"member": "ZnSe (F-43m)", "note": "It isn't settled in r²SCAN.", "HSE06": 1.3, "DD-RSH-CAM": 1.69}, {"member": "MgZn7Se8 (F-43m)", "note": "It isn't settled in r²SCAN.", "HSE06": 1.23, "DD-RSH-CAM": 1.65}, {"member": "MgZn3Se4 (P-43m)", "r²SCAN": 1.35, "HSE06": 1.48, "DD-RSH-CAM": 1.86}, {"member": "Zn4SeS3 (P-43m)", "r²SCAN": 1.57, "HSE06": 1.63, "DD-RSH-CAM": 2.1}, {"member": "MgZnSe2 (P-4m2)", "note": "It was also given starting structures that our other runs suggested, which other members may have lacked.", "r²SCAN+rVV10": 1.78, "HSE06": 1.81, "DD-RSH-CAM": 2.28}], "agreement": {"margin": 0.05, "all methods": {"on_each_member's_sign": {"agree": 17, "disagree": 0}, "on_each_pair's_order": {"agree": 118, "disagree": 3, "too_close_to_tell": 15}}, "DD-RSH-CAM against HSE06": {"on_each_member's_sign": {"agree": 17, "disagree": 0}, "on_each_pair's_order": {"agree": 120, "disagree": 3, "too_close_to_tell": 13}, "mean_difference": 0.172, "mean_absolute_difference_as_percent_of_the_mean_size": 17.3, "mean_absolute_difference_in_changes_between_members_as_percent_of_their_mean_size": 40.0}, "r²SCAN+rVV10 against HSE06": {"on_each_member's_sign": {"agree": 12, "disagree": 0}, "on_each_pair's_order": {"agree": 57, "disagree": 0, "too_close_to_tell": 9}, "mean_difference": -0.0733, "mean_absolute_difference_as_percent_of_the_mean_size": 7.6, "mean_absolute_difference_in_changes_between_members_as_percent_of_their_mean_size": 10.8}, "r²SCAN against HSE06": {"on_each_member's_sign": {"agree": 2, "disagree": 0}, "on_each_pair's_order": {"agree": 1, "disagree": 0}, "mean_difference": -0.095, "mean_absolute_difference_as_percent_of_the_mean_size": 6.1, "mean_absolute_difference_in_changes_between_members_as_percent_of_their_mean_size": 46.7}}}]}